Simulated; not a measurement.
{"formula": "PtGeSi", "space_group": "P2_1/c", "property": "band gap", "method": {"name": "HSE06, without phonons or spin–orbit coupling", "program": "dft", "known_error": "In our tests HSE06 closed several narrow gaps, of up to 0.3 eV, and an optical one of 0.75 eV. A zero can also be false where the real crystal has a lower symmetry."}, "structure": {"cell": {"a": 6.161, "b": 6.051, "c": 6.183, "beta": 113.25}, "sites": [["Pt", "4e", 0.2196, 0.0078, 0.2034], ["Ge", "4e", 0.3523, 0.6176, 0.1342], ["Si", "4e", 0.1565, 0.1293, 0.8152]], "relaxed_in": "r²SCAN", "starting_structure": "a calculated one from the Alexandria database"}, "values": {"band_gap_eV": 0.0, "band_gap_with_spin_orbit_eV": null}, "ground_state": {"method": "r²SCAN", "program": "dft", "energy_above_hull_meV_per_atom": 92, "band_gap_eV": 0.0, "band_gap_with_spin_orbit_eV": 0.0, "magnetic_order": "none"}, "notes_on_the_results": {"notes": ["HSE06 with spin–orbit coupling wasn't run, since so plain a metal would have no gap with it either."]}, "run_times": {"this_property": ["HSE06 single point with band energies (12 atoms, 80 k-points, bands at 9 k-points): 30 s on 16 vCPUs (AMD EPYC)."]}}